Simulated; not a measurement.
{"formula": "BaNi3FeO8", "space_group": "C2/m", "property": "effective masses", "method": {"name": "r²SCAN+U without spin–orbit coupling or phonons, as the bare bands' conductivity masses, averaged over each edge's carriers at 300 K", "program": "The DFT code and BoltzTraP2 26.3.1"}, "notes": ["A carrier's mass is the harmonic mean over directions.", "The distance to the next band is the least at one k-point, among the states within 0.1 eV of the edge.", "The moments are held in their order, which a real crystal may have lost at 300 K. Another order, even of nearly the same energy, can halve or double a heavy mass.", "Values are capped at 50 mₑ. A heavier mass is only rough, and the interpolation's noise can make it far too light.", "These masses can depend strongly on the U, and with the same U two codes differed by a quarter in one of our tests. Real carriers in such a crystal may hop as small polarons, which are left out.", "The remaining notes are on the crystal's structure and ground state.", "In our tests on oxides, the gap in r²SCAN with a U missed measured ones by 0.5 eV on average, and was about as often too wide as too narrow.", "r²SCAN+U can choose the wrong magnetic order, or give one to a crystal that really has none.", "With a U, an order of the d orbitals can distort a crystal far more than it really does."], "caution": "Some of these results are doubtful; see the notes after them.", "structure": {"cell": {"a": 10.076, "b": 5.657, "c": 7.162, "beta": 118.02}, "sites": [["Ba", "2a", 0, 0, 0], ["Ni", "2c", 0, 0, 0.5], ["Ni", "4f", 0.25, 0.25, 0.5], ["Fe", "2d", 0, 0.5, 0.5], ["O", "4i", 0.2361, 0, 0.6626], ["O", "4i", 0.272, 0, 0.3433], ["O", "8j", 0.0395, 0.2377, 0.3478]], "relaxed_in": "r²SCAN+U (U = 2.4 eV on Ni and 2.5 eV on Fe)", "starting_structure": "a calculated one, made by putting other elements into a structure from the Materials Project or the Crystallography Open Database and relaxing it with the learned potential PET-OMat"}, "values": {"electron_mass_mₑ": 2.2, "electron_masses_by_direction_mₑ": {"along b": 1.4, "along a": 1.6, "normal to the ab plane": "over 50"}, "electron_density_of_states_mass_mₑ": 5.1, "effective_density_of_conduction_states_at_300_K_per_cm3": 2.9e+20, "distance_to_the_next_conduction_band_of_its_spin_eV": 0.0, "hole_mass_mₑ": 3.2, "hole_masses_by_direction_mₑ": {"along a": 1.3, "along b": 7.1, "normal to the ab plane": "over 50"}, "hole_density_of_states_mass_mₑ": 5.9, "effective_density_of_valence_states_at_300_K_per_cm3": 3.6e+20, "distance_to_the_next_valence_band_of_its_spin_eV": 0.16}, "ground_state": {"method": "r²SCAN+U", "program": "dft", "energy_above_hull_meV_per_atom": 59, "magnetic_order": "antiferromagnetic"}, "notes_on_the_results": {"notes": ["Electrons: 1.39 mₑ along b, 1.57 along a and 290 normal to the ab plane, with a harmonic mean of 2.21. Their density-of-states mass, with all bands and valleys, is 5.08 mₑ. At the edge's own wavevector, the next band of its spin lies 0.04 eV higher. Among the states within 0.1 eV of the edge, that vertical distance falls to zero.", "Holes: 1.27 mₑ along a, 7.13 along b and over 16000 normal to the ab plane, with a harmonic mean of 3.24. Their density-of-states mass, with all bands and valleys, is 5.89 mₑ. At the edge's own wavevector, the next band of its spin lies 0.24 eV lower. Among the states within 0.1 eV of the edge, that vertical distance falls to about 0.16 eV.", "The gap of these bands, 0.80 eV, is well under HSE06's, 2.06, but HSE06 can overstate the gaps of such compounds, so either may be the nearer.", "The magnetic cell is twice as large as the crystal's primitive cell. That folds the bands, so the next band can be the same one, brought from another wavevector.", "The remaining notes are on the crystal's structure and ground state.", "The crystal's relaxation began in space group R-3m with 13 atoms in the primitive cell, and didn't keep that symmetry."], "on_the_method": {"known_error": "We have no test on magnets or on bands as narrow as its holes', whose masses depend strongly on the functional and the U, and whose real carriers often hop as small polarons."}}, "run_times": {"this_property": ["r²SCAN+U single point with band energies, 6 runs (26 atoms, 120 k-points, spin-polarised): from 26 s (bands at 1 k-point) to 2.4 min (bands at 320 k-points) on 16 vCPUs (AMD EPYC), summing to 9.8 min.", "BoltzTraP2, band interpolation and Boltzmann transport (26 atoms, 20 bands, 569 irreducible k-points): 13 s on 4 vCPUs (AMD EPYC).", "Together these used 2.6 vCPU-hours."]}}